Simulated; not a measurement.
{"formula": "BaTeSe", "space_group": "Imm2", "property": "relaxed structure and formation energy", "method": {"name": "r²SCAN+rVV10", "program": "dft", "known_error": "On compounds with a large volume per atom in our tests, it missed measured formation enthalpies by 0.06 eV per atom and volumes by 1.7% on average. Its competing phases and elements may have used any of our builds. Put on one zero, their energies agreed within 0.13 meV per atom in nine of ten, but about one magnetic run in fifty ended in another state."}, "notes": ["A learned potential took the relaxation's first steps, and DFT finished it. No distortion of lower symmetry was looked for, except any that an order of spins or orbitals brings, so the crystal may be unstable against one.", "The values with spin–orbit coupling rest on a further run, with no atom moved. All the others leave it out.", "The hull is built from a list of measured and predicted phases of these elements, in the same method. Most of those were relaxed by a learned potential and then loosely by DFT, which in a few left the potential's cell as it was.", "The states at the Fermi level are averaged over about 0.1 eV.", "A label such as Ba1 counts that element's sites, in the structure's order.", "The formation energy is relative to bcc Ba, trigonal Te and trigonal Se.", "Our list of phases has no other structure of this formula, so none was compared."], "values": {"formation_energy_eV_per_atom": -1.496, "energy_above_hull_meV_per_atom": 101, "cohesive_energy_eV_per_atom": 3.97, "band_gap_eV": 0.0, "states_at_fermi_level_per_eV_per_atom": 0.19, "unenhanced_sommerfeld_coefficient_mJ_per_K2_per_mol_of_atoms": 0.46, "density_g_per_cm3": 5.4, "volume_Å3_per_atom": 35.24, "magnetic_order": "none", "formation_energy_with_spin_orbit_eV_per_atom": -1.493, "band_gap_with_spin_orbit_eV": 0.0, "states_at_fermi_level_with_spin_orbit_per_eV_per_atom": 0.2, "dimensions_of_bonding": 3, "is_polar": true, "nearest_neighbours_Å": {"Te–Se": 2.76, "Te–Te": 3.05, "Ba–Se": 3.26}, "neighbours": {"Ba1": "3 Se (1 at 3.33 and 2 at 3.34 Å) and 4 Te at 3.55 Å [4 more Te at 4.40 Å]", "Ba2": "6 Se (2 at 3.26 and 4 at 3.56 Å) and 1 Te at 3.40 Å [4 more Te at 4.20 Å]", "Te1": "1 Te at 3.05 Å and 5 Ba (1 at 3.40 and 4 at 3.55 Å)", "Te2": "3 Se at 2.76 Å and 1 Te at 3.05 Å", "Se1": "1 Te at 2.76 Å and 5 Ba (1 at 3.33 and 4 at 3.56 Å)", "Se2": "2 Te at 2.76 Å (175° apart) and 4 Ba (2 at 3.26 and 2 at 3.34 Å)"}, "lowest_mixture_of_other_formulas": [{"formula": "BaSe", "space_group": "Fm-3m", "share_of_atoms": 0.667, "formation_energy_eV_per_atom": -2.395, "structure_is_from": "the Materials Project"}, {"formula": "Te", "share_of_atoms": 0.333}], "energy_above_that_mixture_meV_per_atom": 101}, "structure": {"cell": {"a": 4.401, "b": 5.504, "c": 17.458}, "sites": [["Ba", "2a", 0, 0, 0], ["Ba", "2a", 0, 0, 0.2821], ["Te", "2a", 0, 0, 0.4767], ["Te", "2a", 0, 0, 0.6512], ["Se", "2a", 0, 0, 0.8092], ["Se", "2b", 0, 0.5, 0.6439]], "relaxed_in": "r²SCAN+rVV10", "before_relaxation": {"source": "a calculated one from the Alexandria database", "space_group": "Imm2", "cell": {"a": 4.495, "b": 5.547, "c": 17.67}, "sites": [["Ba", "2a", 0, 0, 0], ["Ba", "2a", 0, 0, 0.2822], ["Te", "2a", 0, 0, 0.4773], ["Te", "2a", 0, 0, 0.6509], ["Se", "2a", 0, 0, 0.8084], ["Se", "2b", 0, 0.5, 0.6442]]}}, "notes_on_the_results": {"notes": ["Through its 3 Se, Ba1 shares an edge with 1 Ba, and corners with 8 Ba (Ba–Se–Ba 82 to 179°) and 5 Te. Through its 6 Se, Ba2 shares faces with 2 Ba, edges with 3 Ba and 4 Te, and corners with 10 Ba (Ba–Se–Ba 98 to 179°). Through its 3 Se, Te2 shares edges with 4 Ba, and corners with 5 Ba and 2 Te (Te–Se–Te 175°).", "No moments survive from a start with parallel spins.", "Its electrons could fill whole bands, but these overlap the next by at least 1.21 eV."]}, "run_times": {"relaxation_and_ground_state": ["The learned potential PET-MAD, first guess at the structure, which DFT may not use (6 atoms): 16 s on 4 vCPUs (AMD EPYC).", "r²SCAN+rVV10 single point, 3 runs (6 atoms): from 14 s (200 k-points, light settings) to 19 s (48 k-points, spin-polarised) on 4 vCPUs (AMD EPYC), summing to 51 s.", "r²SCAN+rVV10 relaxation, 2 runs (6 atoms): 19 s (240 k-points, 7 steps) and 22 s (405 k-points, 6 steps) on 16 vCPUs (AMD EPYC).", "r²SCAN+rVV10 single point with band energies (6 atoms, 240 k-points, bands at 176 k-points): 17 s on 16 vCPUs (AMD EPYC).", "r²SCAN+rVV10 single point with density of states (6 atoms, 128 k-points, 1,024-point k-mesh for the density of states): 17 s on 16 vCPUs (AMD EPYC).", "r²SCAN+rVV10+SOC single point with density of states (6 atoms, 128 k-points, 1,024-point k-mesh for the density of states): 45 s on 16 vCPUs (AMD EPYC).", "Together these used 36 vCPU-minutes."]}}